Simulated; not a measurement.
{"formula": "CuCrHfS4", "space_group": "Cm", "property": "altermagnetism and spin splitting", "method": {"name": "r²SCAN", "program": "dft", "known_error": "Its classing of a given order agreed with a second analysis for all 137 antiferromagnets in our tests, so it is as sure as the calculated order and structure."}, "notes": ["The values leave out spin–orbit coupling.", "The remaining notes are on the crystal's structure and ground state.", "r²SCAN can choose the wrong magnetic order, or give one to a crystal that really has none."], "caution": "The crystal's structure or ground state is in some doubt; see the notes after the results.", "values": {"is_altermagnet": false, "largest_spin_moment_within_a_sphere_μB": 2.73}, "structure": {"cell": {"a": 12.552, "b": 3.58, "c": 6.156, "beta": 98.79}, "sites": [["Cu", "2a", 0, 0, 0], ["Cr", "2a", 0.2176, 0, 0.0652], ["Hf", "2a", 0.712, 0, 0.5598], ["S", "2a", 0.0974, 0, 0.7065], ["S", "2a", 0.3253, 0, 0.4252], ["S", "2a", 0.5968, 0, 0.1838], ["S", "2a", 0.8229, 0, 0.9456]], "relaxed_in": "r²SCAN", "starting_structure": "a calculated one from the Alexandria database"}, "ground_state": {"method": "r²SCAN", "program": "dft", "energy_above_hull_meV_per_atom": 53, "magnetic_order": "antiferromagnetic"}, "notes_on_the_results": {"notes": ["In the calculated order, spins are parallel out to 3.58 Å, and opposed in all of the Cr–Cr pairs at 6.16 Å and in all at 6.53 Å. The real crystal's pattern can be another.", "It isn't an altermagnet, since a translation takes one spin's atoms to the other's, which makes the two spins' bands the same at every k-point. None of the orders that were searched is one.", "The remaining notes are on the crystal's structure and ground state.", "The crystal lies 53 meV per atom above another structure of this formula, one from the Materials Project in space group Imma.", "Without a U, the gap in r²SCAN of a compound with moments on an open d shell can be several times too narrow."]}}